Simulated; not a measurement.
{"formula": "Ho3Pt2Ga9", "space_group": "Immm", "property": "vacancy", "of": {"defect": "Ho vacancy", "site": ["Ho", "4i", 0, 0, 0.3233], "charge": 0}, "method": {"name": "r²SCAN supercell, relaxed in a fixed cell", "program": "our DFT code", "known_error": "In 25 pure metals the vacancy's energy was 0.3 eV from the measured one on average and up to 1.1 eV off; no alloy or metallic compound was checked, and of magnetic compounds only two oxides, whose O vacancies were 0.3 and 0.9 eV too high."}, "notes": ["It is in a supercell of 56 atoms that repeats every 10.0 Å.", "The 4f electrons of Ho are held in the core, so their moments are left out, and their number can't change beside a vacancy.", "In the compound the chemical potential of Ho is at most its element's, and wherever it is lower, the vacancy costs less by as much.", "An element's sites are numbered in the order in which the structure lists them.", "The values leave out spin–orbit coupling.", "The remaining notes are on the crystal's structure and ground state.", "Ho is calculated as trivalent, with its 4f electrons held in the core, so their moment and levels are left out. Its PAW file is pslibrary's, regenerated with an added f projector that was set by agreement with VASP.", "The ground state's values with spin–orbit coupling are our DFT code's without it, plus the changes that VASP finds in r²SCAN, since our DFT code can't add it with our PAW files that hold 4f electrons in the core."], "structure": {"cell": {"a": 4.165, "b": 9.944, "c": 12.193}, "sites": [["Ho", "2a", 0, 0, 0], ["Ho", "4i", 0, 0, 0.3233], ["Pt", "4h", 0, 0.2266, 0.5], ["Ga", "2d", 0.5, 0, 0.5], ["Ga", "8l", 0, 0.2799, 0.13], ["Ga", "8l", 0, 0.3754, 0.3317]], "relaxed_in": "r²SCAN", "starting_structure": "a calculated one from the Materials Project"}, "values": {"formation_energy_with_its_atom_put_in_its_element_eV": 3.2, "the_same_with_no_atom_moved_eV": 3.48, "element_as": "hcp Ho (space group P6_3/mmc; taken without spin, though weak 5d moments would lower that metal by about 20 meV per atom in r²SCAN with 4f frozen)", "change_of_net_moment_without_4f_moments_muB": 0.0}, "ground_state": {"method": "r²SCAN", "program": "our DFT code", "energy_above_hull_meV_per_atom": 15, "magnetic_order_without_4f_moments": "none"}, "notes_on_the_results": {"notes": ["Of the sites that DFT relaxed, the cheapest is Ho2. The energy with no atom moved is rough, since it adds the gain by relaxing as found on the relaxation's coarser k-points.", "Relaxing moves the nearest atoms: 10 Ga by 0.03 to 0.48 Å inwards; 2 Pt by 0.03 Å outwards. The only distance that shortens by 0.4 Å or more, to under 3.6 Å, is Ga–Ga, from 4.16 to 3.19 Å.", "The final run's finer k-points raised the vacancy's energy by 0.12 eV, which is included. The vacancy is set against the supercell relaxed without it, which lies 0.12 eV under the undistorted crystal. A learned potential (PET-OMat) gave DFT its first guesses, and found no other low minimum by pushing the atoms around this vacancy. From the undistorted crystal, DFT reached the same energy. Also relaxed: Ho1, 0.34 eV higher (its largest move is Ga's 0.35 Å). That comparison is only on the relaxation's coarser k-points."]}, "run_times": {"this_property": ["The learned potential PET-OMat, relaxations of a supercell with a vacancy (55 atoms, 2 defect positions): 41 s on 16 vCPUs (AMD EPYC).", "Our DFT code, r²SCAN relaxation in a fixed cell, 5 runs (18 k-points): from 37 s (55 atoms, 7 steps) to 97 s (56 atoms, 6 steps) on 16 vCPUs (AMD EPYC), summing to 5.3 min.", "Our DFT code, r²SCAN single point, 13 runs: from 21 s (55 atoms, 18 k-points) to 4.8 min (55 atoms, 144 k-points) on 16 vCPUs (AMD EPYC), summing to 17 min.", "Our DFT code, r²SCAN single point (14 atoms, 72 k-points): 11 s on 4 vCPUs (AMD EPYC).", "Together these used 6.2 vCPU-hours.", "Its runs, timed or not, include those on the perfect crystal, but not any shared ones behind its element's energy."]}}